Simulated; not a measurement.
{"formula": "PtTe", "space_group": "R-3m", "property": "sound speeds, the Debye temperature, and rough estimates of the thermal conductivity", "method": {"name": "Christoffel's equation for sound, starting from the crystal as relaxed in r²SCAN+D4", "program": "dft", "run_in": "r²SCAN+D4", "by_quantity": ["Debye temperature, longitudinal speed of sound, transverse speed of sound: r²SCAN+D4, from the elastic constants"], "in_general": "The elastic constants, from strained cells in the ground state's own method, give the speeds and the Debye temperature. Cahill's model gives the conductivity of a glass, and Slack's formula a rough one for the crystal, with no scattering calculated and the anharmonicity guessed from Poisson's ratio. In our test on 51 measured crystals, with r²SCAN's elastic constants, Slack's was typically off by a factor of 2.6, either way. The ground state's own program gives the stresses. Our own scripts fit the elastic constants to them, and apply the published formulas."}, "caution": "Some of these results are doubtful; see the notes after them.", "values": {"longitudinal_sound_speed_of_a_polycrystal_in_km/s": 2.97, "shear_sound_speed_of_a_polycrystal_in_km/s": 1.55, "Debye_mean_of_the_sound_speeds_in_km/s": 1.69, "highest_sound_speed_in_any_direction_in_km/s": 3.59, "lowest_sound_speed_in_any_direction_in_km/s": 1.22, "acoustic_impedance_of_a_polycrystal_in_MRayl": 34.6, "Debye_temperature_from_the_elastic_constants_in_K": 176, "least_lattice_thermal_conductivity_at_300_K_by_Cahill's_model_in_W/(m_K)": 0.41, "lattice_thermal_conductivity_at_300_K_by_Slack's_formula_in_W/(m_K)": null}, "structure": {"cell": {"a": 3.968, "c": 20.269}, "sites": [["Pt", "6c", 0, 0, 0.1301], ["Te", "6c", 0, 0, 0.4026]], "relaxed_in": "r²SCAN+D4", "starting_structure": "a measured one from the Crystallography Open Database"}, "notes_on_the_results": {"notes": ["Sound, from the elastic constants by the DFT code's r²SCAN+D4: in a polycrystal 2.97 km/s lengthwise and 1.55 in shear, from a bulk modulus of 65.4 GPa, a shear modulus of 27.9 GPa and a density of 11.63 g/cm³. Its acoustic impedance is 34.6 MRayl.", "The three waves' speeds in km/s are 3.51, 1.98 and 1.22 along a; 2.34, 1.51 and 1.51 along c. Over all directions they range from 1.22 to 3.59.", "Debye temperature: 176 K, from a mean speed of 1.69 km/s, which is over the single crystal's directions and weights the slowest waves most.", "Cahill's model gives 0.41 W/(m K) at 300 K for the conductivity that its lattice would have as a glass, which is roughly the least that it could have.", "In r²SCAN+D4 it is a metal, whose electrons carry and scatter heat, so Slack's estimate is left out.", "A strain moves atoms by up to 0.06 Å, so a constant may depend on the strain's size.", "A scan of these strained cells with the program dftd4 found no sharp step in D4."]}, "run_times": {"this_calculation": ["r²SCAN+D4 relaxation in a fixed cell for the elastic constants, 4 runs (4 atoms, 19×19×19 k-mesh): from 2.5 min (5 steps) to 4.0 min (6 steps) on 16 vCPUs, summing to 13 min.", "r²SCAN+D4 relaxation in a fixed cell for the elastic constants (4 atoms, 19×19×19 k-mesh, 4 steps): 4.7 min on 4 vCPUs (Intel Xeon Platinum 8488C).", "r²SCAN+D4 single point for the elastic constants (4 atoms, 19×19×19 k-mesh): 20 s on 4 vCPUs (AMD EPYC 9R45).", "dftd4, D4 dispersion coefficients under strain (4 atoms): 1 s on 4 vCPUs (AMD EPYC).", "Together these used 3.8 vCPU-hours."]}}